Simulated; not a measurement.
{"formula": "Sr2CaO3", "space_group": "P-3m1", "property": "point defect", "of": {"defect": "Sr vacancy"}, "method": {"name": "r²SCAN supercell at one k-point, searched from several starting structures in PBEsol, corrected for its size, and set against HSE06's band edges", "program": "VASP 6.6.1, with our DFT code for the band edges and the permittivity, and pydefect 0.10.1 for the correction", "known_error": "This sort of defect wasn't checked systematically, but donors' levels deeper than 0.1 eV were 0.4 eV from measured ones on average, and anion vacancies' 0.6 eV, and localised holes were up to 0.8 eV too deep; formation energies were 0.5 eV off for Schottky and Frenkel pairs, nearly all in halides, and a like calculation of neutral oxygen vacancies was 0.8 eV off."}, "notes": ["Charges from +2 to −2 were calculated, in a supercell of 54 atoms whose images lie 10.7 Å apart. There, at one mean-value k-point, away from Γ, VASP relaxed 13 defect structures with PBEsol, and then, with r²SCAN, the best at each charge that the defect held. A relaxation stops, often at its first step in the second functional, once it is predicted to gain under 4 meV more in the first or 8 meV in the second, and that gain is counted. One that runs out of steps may have up to 50 meV left. The size correction (after Kumagai and Oba) uses a static permittivity of 16.2 to 16.4 by axis.", "At a charge of 0 or above, the vacancy's holes can bond the anions around it in many ways. So further starting structures brought those anions together, or moved one towards the empty site. The most promising new structures, if any, were also relaxed in r²SCAN, and count where it finds them clearly lower. A still lower one isn't ruled out.", "The remaining notes are on the crystal's structure and ground state.", "The gap in r²SCAN is typically 20 to 30% too narrow, by our tests."], "caution": "Some of these results are doubtful; see the notes after them.", "structure": {"cell": {"a": 3.561, "c": 8.746}, "sites": [["Sr", "2d", "1/3", "2/3", 0.327], ["Ca", "1a", 0, 0, 0], ["O", "1b", 0, 0, 0.5], ["O", "2d", "1/3", "2/3", 0.8459]], "relaxed_in": "r²SCAN", "starting_structure": "a calculated one from the Open Quantum Materials Database"}, "values": {"host_band_gap_eV": 4.87, "stable_charges": null, "transition_levels": [{"charges": "0/-1", "above_valence_band_eV": null, "below_conduction_band_eV": null}, {"charges": "-1/-2", "above_valence_band_eV": 1.3, "below_conduction_band_eV": 3.57, "kind": "hole localised at the defect"}], "formation_energy_with_fermi_level_at_valence_band_top_eV": {"+1": 3.42, "0": null, "-1": 3.96, "-2": 5.27}, "formation_energy_with_fermi_level_in_mid_gap_eV": 0.4, "growth_for_these_energies": {"favours_the_defect": "most", "chemical_potentials_from_elements_at_0_K_eV": {"Sr": -4.85}, "in_equilibrium_with": ["the phases into which the crystal would decompose, in its place", "O₂ gas at 1000 K and 1 bar", "solid SrO from the Materials Project"]}, "opposite_growth": {"chemical_potentials_from_elements_at_0_K_eV": {"Sr": 0.0}, "in_equilibrium_with": ["the phases into which the crystal would decompose, in its place", "elemental Sr"], "adds_to_formation_energy_eV": 4.85}, "unpaired_electrons": {"-1": 1, "-2": 0}, "capture_of_a_carrier": {"charge_before": -1, "captures": "electron", "zero_phonon_line_eV": 3.57, "relaxation_energy_eV": 1.0, "mean_phonon_energy_meV": 44, "huang_rhys_factor": 22.9, "classical_barrier_to_nonradiative_capture_eV": 1.66, "emission_peak_if_radiative_eV": 2.57, "emission_width_at_300_K_eV": 0.59}}, "ground_state": {"method": "r²SCAN", "program": "our DFT code", "energy_above_hull_meV_per_atom": 25, "magnetic_order": "none"}, "notes_on_the_results": {"notes": ["Aligned by the mean electrostatic potential, HSE06's valence-band top lies 0.74 eV below r²SCAN's, and its conduction-band bottom 0.32 eV above r²SCAN's, whose gap is 3.81 eV with the supercell's settings. Unless it is said below, a deep level stays put while those edges move, so its depth changes by that edge's shift.", "The level (0/−1) isn't given: a further hole may well be held like the one before it, but this method can't show how deeply. At the level (−1/−2) the hole is localised on a single O (one with 3 Ca and 2 Sr neighbours). Its energy is taken from the orbital that it empties, in the distorted cell with that orbital filled, since r²SCAN would spread it out, and moves with the valence-band top from r²SCAN to HSE06.", "At a charge of −2, its 6 nearest O (at first 2.55 Å away) move about 0.2 Å outwards. At a charge of +1, with one unpaired electron and 75% of the atoms' spin on three O, one O atom nearby moves 2.5 Å, into the empty site, and then has 1 O at 1.42 Å. At a charge of −1 the defect has the localised hole. 80% of its orbital is on one O. The O's 3 bonds to Ca, of 2.27 to 2.40 Å, lengthen by between 0.10 and 0.17 Å, and its 2 bonds to Sr, of 2.52 Å, lengthen by 0.11 Å.", "These energies put the crystal 25 meV per atom above its competing phases of other formulas, which is within the functional's error, so it is taken as level with them, which narrows the chemical potentials' range or fixes them.", "At a charge of −1 the defect can capture an electron from the conduction-band bottom, which frees 3.57 eV. The atoms then move, by 2.0 amu^½ Å in mass-weighted distance, and give 1.00 eV to phonons, so the emission peaks at 2.57 eV. Of that relaxation, 0.44 eV is the correction for the cell's size, mostly for the ions' polarisation beyond it. The motion and its forces are only those within the cell. By the forces that set off that motion, the phonons' mean energy is 44 meV, and so the Huang–Rhys factor is 23. That makes the band 0.49 eV wide at half its height in the cold, and 0.59 eV at 300 K. The two states' parabolas cross 1.7 eV up, which is the classical barrier to capture without light. Any error in HSE06's gap passes into these energies. Stiff modes rule the phonons' mean energy, so the Huang–Rhys factor is a lower bound. In our tests in GaN, this method's emission peaks were 0.15 to 0.9 eV too low.", "These further numbers aren't settled. By r²SCAN's own states, at +1, 0 and −2, without the trapped one, (+1/−2) lies 0.61 eV above the valence-band top.", "By this method a hole also traps itself in the perfect crystal, by 0.35 eV, so no more than the rest of its depth binds it to the defect. Whether a charge more positive than 0 is stable isn't known, since that turns on an energy that this method can't give.", "These numbers aren't settled, and are only for information. The charges that came out stable are +1, −1 and −2. With the Fermi level at the valence-band top, the formation energy came out at 3.91 eV or less at a charge of 0. A bound isn't a run's energy, but that of the next charge with a weakly bound carrier added. Counted from the valence-band top, the runs put the level (+1/−1) at 0.27 eV.", "O₂ is taken as no richer than at 1000 K and 1 bar, and all else is at 0 K. With the Fermi level less than 2.24 eV below the conduction-band bottom its energy is below zero, so it would form until it had pushed the Fermi level back.", "Only the nearest neighbours are listed, so longer bonds may be left out. HSE06 often makes so wide a gap too narrow, by a few tenths of an eV or, in the widest, by over 2 eV, so levels may lie further from one edge or both than is given, and one just inside the true gap may be missed. The edges' error also passes into the formation energies of charged states, and of those with a shallow or localised carrier."]}, "run_times": {"this_property": ["Our DFT code, r²SCAN single point (6 atoms, 144 k-points): 5 s on 4 vCPUs (AMD EPYC).", "Our DFT code, HSE06 single point with band energies (6 atoms, 81 k-points, bands at 1 k-point): 13 s on 16 vCPUs (AMD EPYC).", "Our DFT code, r²SCAN single point with band energies (6 atoms, 243 k-points, bands at 4 k-points): 5 s on 4 vCPUs (AMD EPYC).", "Our DFT code, r²SCAN DFPT Γ-point phonons, permittivity and Born charges with their ground state (6 atoms, 144 k-points, further k-points of its own for the field's response): 26 s on 4 vCPUs (AMD EPYC).", "pydefect, finite-size charge corrections, 14 runs: 2 to 4 s each on 4 vCPUs (AMD EPYC), summing to 39 s.", "Its runs, timed or not, include those on the perfect crystal, and any on an element, but not those behind its hull of competing phases."]}}